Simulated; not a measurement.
{"title": "C in place of Ge, by its depth in H-covered Ge(001)-2×1", "sort": "surface segregation", "process": "epitaxy on Ge from the vapour, or its doping, pretreatment or contamination", "equation": "C (deep) + Ge (shallow) → C (shallow) + Ge (deep)", "surface": "H-covered Ge(001)-2×1: rows of dimers, four to a cell. Each dangling bond bears H.", "series": [{"series": "surface segregation, as the crystal changes (dopant: C; face: (001)-2×1; cover: H)", "what_changes": "the crystal", "here": "Ge, in a cell of four dimers"}, {"series": "surface segregation, as the dopant changes (crystal: Ge; face: (001)-2×1; cover: H; in a cell of four dimers)", "what_changes": "the dopant", "here": "C"}, {"series": "surface segregation, as the cover changes (dopant: C; crystal: Ge; face: (001)-2×1; in a cell of four dimers)", "what_changes": "the cover", "here": "H"}, {"series": "surface segregation, as the face changes (dopant: C; crystal: Ge; cover: H)", "what_changes": "the face", "here": "(001)-2×1, in a cell of four dimers"}], "method": {"slab": "The slab has 14 atomic layers, and was built at the bulk's r²SCAN+rVV10 lattice constants. Its lowest two layers are held, as is the underside's ending of H. The top's reconstruction and cover were chosen, and weren't tested against others. The dopant was relaxed from the lattice's sites. No other form, such as an interstitial, was searched for. For this record DFT relaxed all but the 32 held atoms of the slab's 136 (Ge₁₁₁CH₂₄), in a periodic cell of 11.31 by 11.31 Å at 90° (1.28 nm²) that is 32.5 Å high.", "dft": "Plane-wave PAW DFT in our DFT code, with a cutoff of 510 eV (around which the plane waves fade out), a 2×2 mesh of k-points shifted from Γ by 0.5 and 0.5 of a step, Gaussian smearing of 0.02 eV and a dipole correction. Structures were converged on r²SCAN+rVV10's own forces, to 0.03 eV/Å unless a doubt says otherwise, by our optimiser, in which a learned potential only chooses the next point. Each energy is then a single point with a search for lower electronic states, magnetic ones included. The values in HSE06-D3(BJ), rev-vdW-DF2 and RPBE are such single points on r²SCAN+rVV10's structures, and not those methods' own minima or saddles. RPBE has no dispersion term, so can put a state that dispersion binds, as it does a large adsorbed molecule, far too high.", "search": "Each slab was relaxed by DFT from the built lattice, with no search for rebuilt forms, so a lower form may exist."}, "known_errors": ["This sort of step missed our check against measurements. Against 6 measured segregation enthalpies on Si(001) and Ge(001), r²SCAN+rVV10 was off by 0.29 eV on average (53% of their mean size), and too low in 4. On the same structures the error was 0.30 eV (53%) in HSE06-D3(BJ), 0.26 eV (47%) in rev-vdW-DF2, 0.28 eV (51%) in RPBE. Of 9 differences over 0.3 eV between those cases, r²SCAN+rVV10 had the right sign in 8, and was off by 0.39 eV (72%) on average. The references are all one laboratory's, from growth that may not have reached equilibrium, and no compound was checked.", "On our structures, mostly of non-metals, VASP's single points repeated 133 of r²SCAN+rVV10's barriers to 0.008 eV on average (1% of their mean size), and 159 reaction energies to 0.012 eV (1%). A finer k-mesh moved such values by under 0.01 eV on average (under 1%), and by 0.17 eV at most.", "Segregation energies can depend more on the k-mesh than that average, where the dopant gives a carrier. A dopant can also give its carrier to the surface's own states, and its energy then needn't have levelled off by the deep reference's layer.", "Energies are electronic ones, extrapolated to no smearing, with no zero-point, thermal or entropy terms and no spin–orbit coupling. They hold for this slab and coverage, and the slab's size wasn't varied for this case."], "values": [{"quantity": "segregation energy to the top atomic layer", "definition": "The neutral slab's energy with the C atom there, less that with it in the ninth atomic layer, so it's negative where the shallower site is favoured. There is one C atom to 128 Å² of the face, so neither state is the dilute bulk's. In a covered site the C atom starts bonded to that site's H.", "eV": {"r²SCAN+rVV10": -1.28, "HSE06-D3(BJ)": -1.38, "rev-vdW-DF2": -1.2, "RPBE": -1.28}, "agreement": "The slab's 3 methods with dispersion agree on the sign, and span 0.18 eV, or 14% of r²SCAN+rVV10's value. RPBE, without dispersion, has the same sign as r²SCAN+rVV10."}, {"quantity": "segregation energy to the second atomic layer", "definition": "As for the value before, at this site.", "eV": {"r²SCAN+rVV10": -0.35, "HSE06-D3(BJ)": -0.4, "rev-vdW-DF2": -0.37, "RPBE": -0.41}, "agreement": "The slab's 3 methods with dispersion agree on the sign, and span 0.05 eV, or 14% of r²SCAN+rVV10's value. RPBE, without dispersion, has the same sign as r²SCAN+rVV10."}, {"quantity": "segregation energy to the third atomic layer (between the dimer rows)", "definition": "As for the value before, at this site.", "eV": {"r²SCAN+rVV10": 0.5, "HSE06-D3(BJ)": 0.5, "rev-vdW-DF2": 0.41, "RPBE": 0.39}, "agreement": "The slab's 3 methods with dispersion agree on the sign, and span 0.09 eV, or 18% of r²SCAN+rVV10's value. RPBE, without dispersion, has the same sign as r²SCAN+rVV10."}, {"quantity": "segregation energy to the third atomic layer (under a dimer row)", "definition": "As for the value before, at this site.", "eV": {"r²SCAN+rVV10": -0.54, "HSE06-D3(BJ)": -0.58, "rev-vdW-DF2": -0.49, "RPBE": -0.49}, "agreement": "The slab's 3 methods with dispersion agree on the sign, and span 0.09 eV, or 17% of r²SCAN+rVV10's value. RPBE, without dispersion, has the same sign as r²SCAN+rVV10."}, {"quantity": "segregation energy to the fourth atomic layer (between the dimer rows)", "definition": "As for the value before, at this site.", "eV": {"r²SCAN+rVV10": 0.33, "HSE06-D3(BJ)": 0.34, "rev-vdW-DF2": 0.29, "RPBE": 0.29}, "agreement": "The slab's 3 methods with dispersion agree on the sign, and span 0.05 eV, or 15% of r²SCAN+rVV10's value. RPBE, without dispersion, has the same sign as r²SCAN+rVV10."}, {"quantity": "segregation energy to the fourth atomic layer (under a dimer row)", "definition": "As for the value before, at this site.", "eV": {"r²SCAN+rVV10": -0.37, "HSE06-D3(BJ)": -0.4, "rev-vdW-DF2": -0.33, "RPBE": -0.33}, "agreement": "The slab's 3 methods with dispersion agree on the sign, and span 0.07 eV, or 19% of r²SCAN+rVV10's value. RPBE, without dispersion, has the same sign as r²SCAN+rVV10."}, {"quantity": "segregation energy to the sixth atomic layer", "definition": "As for the value before, at this site.", "eV": {"r²SCAN+rVV10": -0.03, "HSE06-D3(BJ)": -0.03, "rev-vdW-DF2": -0.03, "RPBE": -0.03}, "agreement": "The slab's 3 methods with dispersion agree on the sign, and span 0.00 eV."}], "states": {"about": "All of these are r²SCAN+rVV10's, unless a key names another method. An atom's number is its place in the cell, and a bonded neighbour is any atom within about 1.3 times the sum of the covalent radii, which at a saddle can be a mere contact. Bader's charges are left out where their basins were doubtful, and on a slab with covalent bonds between like atoms, where their signs can mislead. Löwdin's are on another scale, and are too positive by the electrons that their orbitals miss, as their mean shows. A slab's gap and edges are those of the whole thin slab at its k-points, surface states and underside included, so they aren't the material's own. Those points omit Γ, so they can overstate even the slab's gap, and serve only to compare states. The dipole is the whole cell's, and is positive where its positive end is on top.", "each": [{"state": "C in the top atomic layer", "formula": "Ge₁₁₁CH₂₄", "forms_relaxed_by_dft": 1, "bonded_neighbours_Å": {"C6": "H135 1.10, Ge13 2.05, Ge12 2.05, Ge8 2.06"}, "loewdin_charges_e": {"C6": -0.69, "mean of all atoms": 0.03}, "gap_eV": {"r²SCAN+rVV10": 0.96, "HSE06-D3(BJ)": 1.32}, "band_edges_from_the_vacuum_eV": {"r²SCAN+rVV10": {"highest_filled": -4.57, "lowest_empty": -3.6}, "HSE06-D3(BJ)": {"highest_filled": -4.71, "lowest_empty": -3.38}}, "dipole_e_Å": 0.12, "positions_Å": "C6 6.23 6.23 24.80; Ge8 7.68 7.68 25.05; Ge12 7.05 4.58 23.92; Ge13 4.58 7.05 23.92; H135 5.95 5.95 25.83"}, {"state": "C in the second atomic layer", "formula": "Ge₁₁₁CH₂₄", "forms_relaxed_by_dft": 1, "bonded_neighbours_Å": {"C12": "Ge22 2.05, Ge4 2.05, Ge6 2.05, Ge20 2.10"}, "loewdin_charges_e": {"C12": -0.67, "mean of all atoms": 0.03}, "gap_eV": {"r²SCAN+rVV10": 0.86, "HSE06-D3(BJ)": 1.22}, "band_edges_from_the_vacuum_eV": {"r²SCAN+rVV10": {"highest_filled": -4.62, "lowest_empty": -3.76}, "HSE06-D3(BJ)": {"highest_filled": -4.76, "lowest_empty": -3.54}}, "dipole_e_Å": 0.07, "positions_Å": "Ge4 8.67 3.51 24.84; Ge6 6.34 5.85 24.84; C12 7.24 4.41 23.68; Ge20 5.91 3.08 22.76; Ge22 8.37 5.54 22.39"}, {"state": "C in the third atomic layer (between the dimer rows)", "formula": "Ge₁₁₁CH₂₄", "forms_relaxed_by_dft": 1, "bonded_neighbours_Å": {"C20": "Ge26 2.11, Ge27 2.11, Ge9 2.13, Ge12 2.13"}, "loewdin_charges_e": {"C20": -0.59, "mean of all atoms": 0.03}, "gap_eV": {"r²SCAN+rVV10": 0.86, "HSE06-D3(BJ)": 1.22}, "band_edges_from_the_vacuum_eV": {"r²SCAN+rVV10": {"highest_filled": -4.66, "lowest_empty": -3.8}, "HSE06-D3(BJ)": {"highest_filled": -4.8, "lowest_empty": -3.58}}, "dipole_e_Å": 0.06, "positions_Å": "Ge9 4.36 1.54 23.64; Ge12 6.95 4.12 23.64; C20 5.66 2.83 22.55; Ge26 6.90 1.59 21.38; Ge27 4.42 4.07 21.38"}, {"state": "C in the third atomic layer (under a dimer row)", "formula": "Ge₁₁₁CH₂₄", "forms_relaxed_by_dft": 1, "bonded_neighbours_Å": {"C22": "Ge28 2.06, Ge30 2.06, Ge14 2.07, Ge12 2.07"}, "loewdin_charges_e": {"C22": -0.65, "mean of all atoms": 0.03}, "gap_eV": {"r²SCAN+rVV10": 0.91, "HSE06-D3(BJ)": 1.28}, "band_edges_from_the_vacuum_eV": {"r²SCAN+rVV10": {"highest_filled": -4.62, "lowest_empty": -3.7}, "HSE06-D3(BJ)": {"highest_filled": -4.76, "lowest_empty": -3.48}}, "dipole_e_Å": 0.1, "positions_Å": "Ge12 7.34 4.51 23.57; Ge14 9.63 6.80 23.57; C22 8.49 5.66 22.28; Ge28 9.70 4.44 21.15; Ge30 7.27 6.87 21.15"}, {"state": "C in the fourth atomic layer (between the dimer rows)", "formula": "Ge₁₁₁CH₂₄", "forms_relaxed_by_dft": 1, "bonded_neighbours_Å": {"C27": "Ge38 2.12, Ge35 2.12, Ge20 2.12, Ge21 2.12"}, "loewdin_charges_e": {"C27": -0.61, "mean of all atoms": 0.03}, "gap_eV": {"r²SCAN+rVV10": 0.88, "HSE06-D3(BJ)": 1.24}, "band_edges_from_the_vacuum_eV": {"r²SCAN+rVV10": {"highest_filled": -4.64, "lowest_empty": -3.76}, "HSE06-D3(BJ)": {"highest_filled": -4.78, "lowest_empty": -3.54}}, "dipole_e_Å": 0.06, "positions_Å": "Ge20 5.46 3.02 22.40; Ge21 3.02 5.46 22.40; C27 4.24 4.24 21.16; Ge35 3.06 3.06 19.87; Ge38 5.43 5.43 19.87"}, {"state": "C in the fourth atomic layer (under a dimer row)", "formula": "Ge₁₁₁CH₂₄", "forms_relaxed_by_dft": 1, "bonded_neighbours_Å": {"C30": "Ge24 2.07, Ge22 2.07, Ge40 2.08, Ge38 2.08"}, "loewdin_charges_e": {"C30": -0.63, "mean of all atoms": 0.03}, "gap_eV": {"r²SCAN+rVV10": 0.96, "HSE06-D3(BJ)": 1.33}, "band_edges_from_the_vacuum_eV": {"r²SCAN+rVV10": {"highest_filled": -4.61, "lowest_empty": -3.65}, "HSE06-D3(BJ)": {"highest_filled": -4.75, "lowest_empty": -3.43}}, "dipole_e_Å": 0.09, "positions_Å": "Ge22 8.28 5.86 22.13; Ge24 5.86 8.28 22.13; C30 7.07 7.07 20.96; Ge38 5.83 5.83 19.84; Ge40 8.31 8.31 19.84"}, {"state": "C in the sixth atomic layer", "formula": "Ge₁₁₁CH₂₄", "forms_relaxed_by_dft": 1, "bonded_neighbours_Å": {"C44": "Ge52 2.09, Ge36 2.10, Ge38 2.10, Ge54 2.11"}, "loewdin_charges_e": {"C44": -0.62, "mean of all atoms": 0.03}, "gap_eV": {"r²SCAN+rVV10": 0.94, "HSE06-D3(BJ)": 1.31}, "band_edges_from_the_vacuum_eV": {"r²SCAN+rVV10": {"highest_filled": -4.63, "lowest_empty": -3.69}, "HSE06-D3(BJ)": {"highest_filled": -4.77, "lowest_empty": -3.47}}, "dipole_e_Å": 0.08, "positions_Å": "Ge36 8.26 3.00 19.44; Ge38 5.83 5.43 19.44; C44 7.05 4.22 18.23; Ge52 5.86 3.03 17.00; Ge54 8.29 5.46 17.05"}, {"state": "C in the ninth atomic layer", "formula": "Ge₁₁₁CH₂₄", "forms_relaxed_by_dft": 1, "bonded_neighbours_Å": {"C70": "Ge59 2.09, Ge77 2.10, Ge76 2.10, Ge62 2.11"}, "loewdin_charges_e": {"C70": -0.62, "mean of all atoms": 0.03}, "gap_eV": {"r²SCAN+rVV10": 0.9, "HSE06-D3(BJ)": 1.27}, "band_edges_from_the_vacuum_eV": {"r²SCAN+rVV10": {"highest_filled": -4.63, "lowest_empty": -3.73}, "HSE06-D3(BJ)": {"highest_filled": -4.78, "lowest_empty": -3.51}}, "dipole_e_Å": 0.09, "positions_Å": "Ge59 4.44 4.44 15.18; Ge62 6.87 6.87 15.21; C70 5.66 5.66 13.99; Ge76 6.88 4.44 12.79; Ge77 4.44 6.88 12.79"}]}, "run_times": ["r²SCAN+rVV10 relaxation in our DFT code, with the learned potential PET-MAD choosing the steps, 8 runs (136 atoms): 239 to 605 s each on 16 vCPUs (AMD EPYC, Intel Xeon).", "r²SCAN+rVV10 single point in our DFT code, with a search for lower electronic states, 8 runs (136 atoms): 462 to 1,304 s each on 16 vCPUs (AMD EPYC, Intel Xeon, Intel Xeon 6975P-C).", "rev-vdW-DF2 single point in our DFT code, with a search for lower electronic states, 8 runs (136 atoms): 228 to 658 s each on 16 vCPUs (AMD EPYC, Intel Xeon).", "RPBE single point in our DFT code, with a search for lower electronic states, 8 runs (136 atoms): 250 to 1,055 s each on 16 vCPUs (AMD EPYC, Intel Xeon).", "HSE06-D3(BJ) single point in our DFT code, with a search for lower electronic states, 8 runs (136 atoms): 35 to 48 s each on one H100."]}